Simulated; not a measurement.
{"formula": "Hf3SnO8", "space_group": "P2", "property": "band gap's change with temperature", "method": {"name": "the non-adiabatic theory of Allen, Heine and Cardona, with r²SCAN's electrons and harmonic phonons from displaced atoms in a supercell", "program": "VASP 6.6.1, with our DFT code for the Born charges and the electronic permittivity; UPET 0.3.1 for the learned potentials; phonopy 4.13.0 to test the phonons; and our own scripts for the force constants, the longest polar waves and Fröhlich's estimate", "known_error": "In our tests on tetrahedral group IV, III–V and II–VI semiconductors, 12 slopes near 300 K were typically 12% off measurement, mostly too gentle, and 15 zero-point shifts 40% off (most against the values in Miglio et al., arXiv:2011.12765), mostly too large in size, but other crystals may err far more: in LiH the method missed nearly all of the gap's measured fall from 0 to 300 K."}, "notes": ["Each shift, and each change of the cell, is from the static crystal, whose atoms are at rest. A band edge's shift is positive upward in energy. The edges' wave vectors are the ground state's, and a real or warm crystal may order its valleys otherwise. Excitons, spin–orbit coupling and the phonons' anharmonicity are left out.", "The phonons were calculated in one supercell, of 48 atoms and with one wave vector for its electrons, and interpolated to a mesh of 16×14×16, with a correction for longer polar waves.", "A broadening of the levels by 20 meV leaves the polar phonons' part of the slope unsure by about 20%, and usually too steep.", "The interpolation has the atoms' dipoles but not their quadrupoles, which overstates the piezoelectric coupling to sound, and can steepen the gap's fall by a few hundredths of a meV/K.", "With Hf, spin–orbit coupling can change an edge and its shift.", "The real gap of some compounds of divalent Sn widens with warming. If this is such a crystal, even the slope's sign may be wrong. After our tests, and with our DFT code, this method gave PbTe +0.03 meV/K in all and −0.08 at a fixed lattice, against a measured +0.3 to +0.5 (quoted in arXiv:1809.02643).", "Fröhlich's binding, αħω, is what the field of the polar phonons alone would give a carrier at its band edge, and is only for comparison. Its mass is the square of the mean of √m over directions and over the edge's bands, a polar phonon's energy from the edge.", "A band edge's k is in the reciprocal vectors of the cell that is given.", "The remaining notes are on the crystal's structure and ground state.", "The gap in r²SCAN is typically 20 to 30% too narrow, by our tests."], "caution": "Some of these results are doubtful; see the notes after them.", "structure": {"cell": {"a": 4.882, "b": 5.728, "c": 5.217, "beta": 90.51}, "sites": [["Hf", "1a", 0, 0, 0], ["Hf", "1b", 0, 0.6424, 0.5], ["Hf", "1c", 0.5, 0.4998, 0], ["Sn", "1d", 0.5, 0.1474, 0.5], ["O", "2e", 0.2208, 0.7115, 0.83], ["O", "2e", 0.231, 0.9239, 0.329], ["O", "2e", 0.2729, 0.4225, 0.3251], ["O", "2e", 0.2752, 0.2105, 0.8249]], "relaxed_in": "r²SCAN", "starting_structure": "a calculated one from the Materials Project"}, "values": {"slope_at_300_K_meV_per_K": null, "zero_point_shift_meV": null, "shift_at_300_K_meV": null, "change_from_0_to_300_K_meV": null, "band_gap_at_300_K_in_r²SCAN_eV": null, "by_vibrations_at_a_fixed_lattice": {"slope_at_300_K_meV_per_K": -0.72, "zero_point_shift_meV": -528, "shift_at_300_K_meV": -648}, "valence_edge_at_a_fixed_lattice": {"at": "Γ", "slope_at_300_K_meV_per_K": 0.53, "zero_point_shift_meV": 313, "shift_at_300_K_meV": 408}, "conduction_edge_at_a_fixed_lattice": {"at": "the zone-boundary point k = (0, 0, 0.5)", "slope_at_300_K_meV_per_K": -0.19, "zero_point_shift_meV": -215, "shift_at_300_K_meV": -241}, "frohlich_coupling": {"hole": 5.1, "electron": 2.5}, "frohlich_binding_meV": {"hole": 393, "electron": 196}, "frohlich_mass_m_e": {"hole": 4.6, "electron": 1.2}, "mean_electronic_permittivity": 4.3, "mean_static_permittivity": 17.9, "mean_polar_phonon_meV": 77, "mean_phonon_meV": 45, "rms_displacement_along_one_axis_pm": {"O": {"0 K": 5.3, "300 K": 7.6}, "Sn": {"0 K": 3.0, "300 K": 5.9}, "Hf": {"0 K": 2.8, "300 K": 6.3}}}, "measured": ["Measured on Hf3SnO8 (alloy, Pbcn): static permittivity 13 (dielectric measurement)."], "ground_state": {"method": "r²SCAN", "program": "our DFT code", "energy_above_hull_meV_per_atom": 34, "band_gap_eV": 4.41, "band_gap_with_spin_orbit_eV": 4.41, "magnetic_order": "none"}, "notes_on_the_results": {"notes": ["The crystal distorts, or has imaginary modes at rest or under a slight strain, in the learned potential PET-OMAD, which relaxes the structure in place of DFT.", "The thermal expansion is left out, since in the learned potential PET-MAD, which relaxes the structure in place of DFT, the crystal's phonons, averaged over its pulls and pushes, have an imaginary mode of 38i cm⁻¹.", "It may be unstable, or turn so under a slight strain, but a potential can also invent such a mode.", "Without the expansion there are no totals, and the values at a fixed lattice aren't those of a real crystal.", "Halving that mesh moves the shifts at 0 and 300 K by 5 and 5 meV, and the slope by 0.01 meV/K.", "Another valley lies close to the valence edge, and may shift differently.", "In VASP's runs for the vibrations, the gap between the wave vectors of the ground state's edges is 4.38 eV before any shift."]}, "run_times": {"this_property": ["Our DFT code, r²SCAN single point (12 atoms, 72 k-points): 16 s on 4 vCPUs (Intel Xeon Platinum 8488C).", "Our DFT code, r²SCAN DFPT permittivity and Born charges with their ground state (12 atoms, 72 k-points, further k-points of its own for the field's response): 1.8 min on 4 vCPUs (AMD EPYC 7R43).", "The learned potential PET-OMAD, relaxation, and quasi-harmonic phonons in supercells (12-atom unit cell): 2.2 min on 4 vCPUs (Intel Xeon).", "The learned potential PET-MAD, relaxation, and quasi-harmonic phonons in supercells (12-atom unit cell): 2.9 min on 4 vCPUs (Intel Xeon).", "Our DFT code, r²SCAN single point with band energies, 2 runs (12 atoms, 72 k-points, bands at 10 k-points): 9 to 15 s each on 4 vCPUs (AMD EPYC)."]}}